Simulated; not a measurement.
{"formula": "Ba2GeBi2", "space_group": "P2_1/c", "property": "spin–orbit splittings at the band edges", "method": {"name": "r²SCAN with spin–orbit coupling", "program": "dft", "known_error": "In our tests on 11 semiconductors with no atom heavier than tellurium, r²SCAN's split-off energies were typically 5% under the measured ones (in Carrier and Wei, arXiv:cond-mat/0403409), while its gaps are usually too narrow, and its spin splittings have had only one test against measurement (Sakano et al., arXiv:1205.3005)."}, "notes": ["The bands, and so the gap, were made self-consistent with spin–orbit coupling, with no atom moved.", "The crystal has an inversion, which with time reversal keeps every level twofold, so no band's spins are split.", "Coordinates of k are in the reciprocal axes of the conventional cell.", "The remaining notes are on the crystal's structure and ground state.", "The ground state's two gaps alone don't show whether spin–orbit coupling has inverted the bands.", "Without spin–orbit coupling, the gap in r²SCAN+rVV10 of a compound of Pb, Bi or Po can be far wider than the real one, as it is in PbTe and Bi₂Te₃.", "With spin–orbit coupling a gap in r²SCAN+rVV10 is usually too narrow, unless the bands are inverted, so it needn't be nearer the real one than the gap without."], "caution": "Some of these results are doubtful; see the notes after them.", "structure": {"cell": {"a": 9.378, "b": 10.249, "c": 8.184, "beta": 106.06}, "sites": [["Ba", "4e", 0.0119, 0.1401, 0.255], ["Ba", "4e", 0.4886, 0.1631, 0.1141], ["Ge", "4e", 0.3706, 0.5338, 0.977], ["Bi", "4e", 0.2385, 0.0992, 0.6817], ["Bi", "4e", 0.2427, 0.6056, 0.6527]], "relaxed_in": "r²SCAN+rVV10", "starting_structure": "a guess, made by putting other elements into another crystal's structure, and relaxing or resizing it with learned potentials"}, "values": {"r²SCAN_gap_without_the_coupling_eV": 0.28, "r²SCAN_gap_with_the_coupling_eV": 0.16, "valence_top_at": "Γ", "conduction_bottom_at": "near k = (0.19, 0, 0.35)", "valence_spin_splitting_meV": 0, "valence_spin_splitting_coefficient_α_eV_Å": 0, "conduction_spin_splitting_meV": 0, "conduction_spin_splitting_coefficient_α_eV_Å": 0}, "ground_state": {"method": "r²SCAN+rVV10", "program": "dft", "energy_above_hull_meV_per_atom": 31, "magnetic_order": "none"}, "notes_on_the_results": {"notes": ["In so narrow a gap the coupling may have inverted the bands, which this calculation doesn't check.", "Without the coupling, neither edge is a threefold level that lies clear of the other bands, so no split-off energy is given."]}, "run_times": {"this_property": ["r²SCAN single point (20 atoms, 16 k-points): 17 s on 4 vCPUs (AMD EPYC).", "r²SCAN single point (20 atoms, 60 k-points): 18 s on 16 vCPUs (AMD EPYC).", "r²SCAN single point with band energies, 3 runs (20 atoms, 36 k-points): from 14 s (bands at 11 k-points) to 43 s (bands at 87 k-points) on 16 vCPUs (AMD EPYC), summing to 76 s.", "r²SCAN+SOC single point with band energies (20 atoms, 24 k-points, with a search for the band edges over many further k-points): 40 s on 16 vCPUs (AMD EPYC).", "Together these used 37 vCPU-minutes."]}}